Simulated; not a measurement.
{"formula": "LiY3Si2O8F2", "space_group": "C2/c", "property": "electronic permittivity and Born charges", "method": {"name": "HSE06 perturbation theory, with the ions held, on the structure from r²SCAN", "program": "dft", "known_error": "In our tests of HSE06 on 19 crystals without moments, the electronic permittivity was typically 2% from the measured one, and at worst 35% too low."}, "notes": ["The indices and the reflectance, at normal incidence, hold well below the gap and above the vibrations, and the polarisability is by Clausius and Mossotti's relation. A single permittivity is a mean over directions, and the single index and the reflectance follow from the mean electronic permittivity. The principal indices are listed lowest first, and the birefringence is their spread.", "Tensors have x along a and y in the plane of a and b, and a Born tensor is that of the atom at its site's listed position, with a row for each direction of the field. An element's sites are numbered in the structure's order.", "The structure's stability wasn't tested in HSE06.", "The remaining notes are on the crystal's structure and ground state.", "The gap in r²SCAN is typically 20 to 30% too narrow, by our tests."], "structure": {"cell": {"a": 17.666, "b": 4.882, "c": 11.624, "beta": 131.18}, "sites": [["Li", "4c", 0.25, 0.25, 0], ["Y", "4e", 0, 0.7147, 0.25], ["Y", "8f", 0.1237, 0.2978, 0.5917], ["Si", "8f", 0.1405, 0.2736, 0.2948], ["O", "8f", 0.036, 0.4142, 0.1401], ["O", "8f", 0.1324, 0.0579, 0.7876], ["O", "8f", 0.1495, 0.4219, 0.4298], ["O", "8f", 0.2243, 0.3954, 0.2908], ["F", "8f", 0.0748, 0.1086, 0.9792]], "relaxed_in": "r²SCAN", "starting_structure": "a measured one from the Crystallography Open Database"}, "values": {"electronic_permittivity": 2.99, "refractive_index": 1.73, "principal_refractive_indices": [1.718, 1.723, 1.75], "birefringence": 0.033, "reflectance_below_the_gap": 0.072, "electronic_polarisability_Å3_per_formula_unit": 18.0, "electronic_permittivity_tensor": [[3.05, 0, -0.04], [0, 2.95, 0], [-0.04, 0, 2.99]], "born_charges_e": [{"site": "Li", "mean": 1.14, "tensor": [[1.0, -0.08, 0.12], [-0.04, 1.2, -0.01], [0.13, -0.04, 1.22]]}, {"site": "Y1", "mean": 3.61, "tensor": [[3.87, 0, -0.16], [0, 3.6, 0], [-0.19, 0, 3.37]]}, {"site": "Y2", "mean": 3.82, "tensor": [[3.88, -0.31, -0.06], [-0.22, 3.56, 0.04], [-0.1, 0.11, 4.01]]}, {"site": "Si", "mean": 3.1, "tensor": [[3.09, -0.11, -0.08], [-0.13, 3.25, -0.15], [-0.03, 0.09, 2.96]]}, {"site": "O1", "mean": -2.03, "tensor": [[-2.09, 0.1, -0.23], [0.13, -1.76, 0.1], [-0.19, 0.07, -2.25]]}, {"site": "O2", "mean": -1.93, "tensor": [[-1.8, 0.16, 0.1], [0.19, -2.51, 0.22], [0.09, 0.24, -1.48]]}, {"site": "O3", "mean": -1.98, "tensor": [[-2.08, 0.24, 0.41], [0.21, -1.6, 0.12], [0.45, 0.02, -2.25]]}, {"site": "O4", "mean": -2.01, "tensor": [[-2.51, 0, -0.26], [0.08, -1.75, 0.52], [-0.34, 0.51, -1.76]]}, {"site": "F", "mean": -1.35, "tensor": [[-0.93, 0, 0.13], [-0.03, -1.59, 0.46], [0.14, 0.5, -1.53]]}]}, "ground_state": {"method": "r²SCAN", "program": "dft", "energy_above_hull_meV_per_atom": 0, "magnetic_order": "none"}, "run_times": {"this_property": ["HSE06 single point (32 atoms, 12 k-points): 34 s on 16 vCPUs (Intel Xeon).", "HSE06 DFPT permittivity and Born charges with their ground state (32 atoms, 12 k-points, further k-points of its own for the field's response): 78 s on 16 vCPUs (AMD EPYC).", "Together these used 30 vCPU-minutes."]}}